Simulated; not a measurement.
{"step": "SiHCH3* → CH3* + SiH*", "face": "NbSi₂(10-12)", "about": "Part of a network of reactions for the thermal atomic layer deposition of NbSi2 on itself. The slab was cut from the crystal at rev-vdW-DF2's lattice (a = 4.810, c = 6.607 Å), and is 7.6 Å thick, with its lowest 52% of atoms held and Si outermost. In rev-vdW-DF2 it had the lowest surface energy, by only 1 to 3%, of 24 endings of 6 low-index faces that aren't polar, each in its smallest cell, at chemical potentials midway between those of the film's equilibria with its two neighbouring solids. In rev-vdW-DF2's tests of this slab with Cl, CO and an adatom, a finer k-mesh than the energies' moved an energy of adsorption by up to 0.006 eV (0.5%), a wider cell (where the site was the same) by 0.01 eV (1.0%), and more held layers by 0.03 eV (2.5%), where the percentages are of those energies' mean size.", "method": "Plane-wave PAW DFT in our DFT code. rev-vdW-DF2 made the structures and vibrations, from starts that learned potentials proposed, and r²SCAN+rVV10, optB88-vdW and RPBE are single points on those structures. optB88-vdW is close kin to rev-vdW-DF2, so their agreement shows little, and RPBE has no dispersion, so it binds large fragments too weakly. A star marks what is adsorbed. Each fragment is alone in its cell on a clean face, where a film that grows is crowded and rough. Energies are electronic, with no zero-point energy unless they say so. The slab is Nb27Si60, with its lowest 45 atoms held, in a cell of 1.53 nm² by 25 Å, with a dipole correction. Its k-mesh is 2×2 shifted for structures and 3×3 shifted for energies, which are extrapolated from a Gaussian smearing of 0.2 eV. Each energy had a search for lower electronic states. rev-vdW-DF2's also tested for a magnet, and the other methods have spin only where it found one. Wavenumbers are with the slab held still, so by the reduced mass the stretch of a bond to one of its atoms is too low, by up to about half where that atom is much the lighter. Reactants and products are each at their lowest found, and apart, from runs that aren't among those timed here. Atoms count as bonded within 1.22 times the sum of their covalent radii plus 0.1 Å, and hollows of different stacking aren't told apart.", "search": "The learned potential PET-MAD began 18 scans and 40 guesses with the bonds half made, and refined the lowest, which it also tried at 24 other places. Another learned potential climbed from 32 copies of the lowest tops. DFT tried 2 of the lowest paths, and a lower one may exist. Moves between sites and conformers are taken to be faster than the step. One calculator jumped between all these structures, which is the likely cause of any warning on its trajectory's energy.", "known_errors": ["Against 15 barriers of small molecules on Ru, Rh, Ir and NiAl, derived from measurements (three are those of functionals that match molecular beams, one of them RPBE), the mean absolute error was 0.41 eV (46% of the mean size) in rev-vdW-DF2, 0.50 (55%) in r²SCAN+rVV10, 0.35 (39%) in optB88-vdW and 0.16 (18%) in RPBE. On average rev-vdW-DF2 put the 7 from the gas 0.56 eV (77%) too low, the 5 splittings on the surface 0.29 eV (31%) too low and the 3 recombinations 0.28 eV (22%) too high. In rev-vdW-DF2, 29 differences between them of over 0.2 eV (0.87 on average) were 58% off, and 86% had the right sign. So rev-vdW-DF2 missed our pass mark (0.2 eV and 25%, with differences under 50% off and 85% right in sign). RPBE met it. Trends between faces are barely tested. No measured case had a halogen, a precursor or a large ligand, or was on Mo or a silicide.", "A random 162 steps were searched again on PET-MAD alone, about three times as hard and from another seed. In rev-vdW-DF2 its top was over 0.1 eV lower (about 14% of a typical barrier) in 24, and that much higher in 11. Only 10 of the lower ones were converged saddles that lead to the products, and those were at most 0.5 eV lower.", "As a test of the program alone, VASP made r²SCAN+rVV10 single points on the same structures for 1099 steps of smaller fragments without spin. Its barriers differed from our DFT code's by a mean 0.004 eV (0.6% of their mean size), and by at most 0.03."], "outcome": "The top is a saddle that was converged on DFT's forces, with a negative curvature along its mode. DFT relaxations from its two sides gave the structures before and after it. Those could stop at 0.05 eV/Å, so either may be a shelf and no true minimum.", "top_above_the_reactants_eV": {"rev-vdW-DF2": 1.12, "r²SCAN+rVV10": 1.16, "optB88-vdW": 1.13, "RPBE": 1.17, "range": "0.05 eV, 4% of their mean size (0.04 eV without RPBE)"}, "reaction_energy_eV": {"rev-vdW-DF2": -0.14, "r²SCAN+rVV10": -0.22, "optB88-vdW": -0.13, "RPBE": -0.04, "range": "0.18 eV, 136% of their mean size (0.09 eV without RPBE)", "signs": "agree"}, "rates": {"about": "By transition-state theory, at kT/h over the highest in free energy of the top and the two sides, with no tunnelling, diffusion or count of equivalent paths. Where two fragments meet, a constant is per site, and is to be multiplied by both coverages. The adsorbate's atoms vibrate harmonically on a rigid slab, with imaginary modes and those under 50 cm⁻¹ raised to that, which understates the entropy of what is loosely bound.", "°C": [200, 300, 400], "forward": {"rev-vdW-DF2_zero_point_change_to_the_top_eV": -0.02, "rev-vdW-DF2_prefactor_over_the_top_at_300_°C_per_s": "4.5e+12", "log10_rate_constant_per_s": {"rev-vdW-DF2": [0.9, 3.0, 4.5], "r²SCAN+rVV10": [0.5, 2.7, 4.2], "optB88-vdW": [0.9, 2.9, 4.4], "RPBE": [0.4, 2.6, 4.1], "range": [0.5, 0.4, 0.4], "range_without_RPBE": [0.4, 0.3, 0.3]}}, "backward": {"rev-vdW-DF2_zero_point_change_to_the_top_eV": -0.01, "rev-vdW-DF2_prefactor_over_the_top_at_300_°C_per_s": "1.8e+13", "log10_rate_constant_per_s": {"rev-vdW-DF2": [-0.1, 2.3, 4.0], "r²SCAN+rVV10": [-1.3, 1.3, 3.1], "optB88-vdW": [-0.1, 2.3, 4.0], "RPBE": [0.5, 2.8, 4.4], "range": [1.8, 1.5, 1.3], "range_without_RPBE": [1.2, 1.0, 0.9]}}}, "in_rev-vdW-DF2": {"apart": {"SiHCH3*": "Si to 2 Nb and 2 Si; H to 1 Nb", "CH3*": "C to 1 Nb and 1 Si; H to 1 Nb", "SiH*": "Si to 2 Nb and 2 Si"}, "along_the_path": {"before": {"eV_against_the_top_on_the_structures_mesh": -0.68, "parting_C1–Si5_Å": 1.89, "bonded": "Si to 2 Nb and 3 Si; H to 1 Si"}, "top": {"eV_against_the_top_on_the_structures_mesh": 0.0, "parting_C1–Si5_Å": 2.14, "bonded": "C to 1 Si; Si to 2 Nb and 1 Si"}, "after": {"eV_against_the_top_on_the_structures_mesh": -1.23, "parting_C1–Si5_Å": 3.64, "bonded": "C to 1 Si; Si to 2 Nb and 2 Si"}}, "at_the_top": {"bonds_to_the_slab_Å": {"C1–Si(s)": [2.29], "Si5–Si(s)": [2.39], "Si5–Nb(s)": [2.61, 2.64]}, "own_bonds_Å": {"C1–H2": 1.1, "C1–H3": 1.1, "C1–H4": 1.1, "C1–Si5": 2.14, "Si5–H6": 1.5}, "bader_charge_e": -0.39, "bader_charges_e": {"C1": -0.67, "H2": 0.03, "H3": 0.06, "H4": 0.05, "Si5": 0.76, "H6": -0.62}, "work_function_eV": {"clean": 4.98, "with_it": 4.69}, "d_band_centre_of_the_bonded_atoms_when_clean_eV": 0.6, "largest_move_of_a_slab_atom_Å": 0.06, "wavenumbers_cm-1": "226i 77 138 159 202 327 366 492 611 696 797 1188 1371 1372 2071 2915 2967 3028", "structure_Å": "C1 0.00 0.00 1.86; H2 -1.00 0.07 2.30; H3 0.74 0.41 2.56; H4 0.30 -1.06 1.77; Si5 0.45 1.70 0.64; H6 0.40 2.62 1.82; Si(s) -0.34 -0.31 -0.38; Nb(s) -1.01 2.00 -1.54; Nb(s) 2.08 0.83 -1.20"}}, "run_times": ["a search for a fragment's poses with the learned potential PET-MAD (93 atoms): 251 s on 16 vCPUs (AMD EPYC).", "a search for a step's saddles with the learned potential PET-MAD (93 atoms): 2,064 s on 16 vCPUs (Intel Xeon).", "rev-vdW-DF2 search for a saddle and its ends in our DFT code, with the learned potential PET-MAD choosing the steps (93 atoms): 1,377 s on 16 vCPUs (Intel Xeon).", "rev-vdW-DF2 relaxation of a slab in our DFT code (87 atoms): 33 s on 16 vCPUs (AMD EPYC).", "rev-vdW-DF2 single point on a slab in our DFT code, with a search for lower electronic states, 3 runs (87 to 93 atoms): 16 to 325 s each on 16 vCPUs (AMD EPYC, Intel Xeon).", "r²SCAN+rVV10 single point on a slab in our DFT code, with a search for lower electronic states, 2 runs (87 to 93 atoms): 89 to 422 s each on 16 vCPUs (AMD EPYC, Intel Xeon).", "optB88-vdW single point on a slab in our DFT code, with a search for lower electronic states, 2 runs (87 to 93 atoms): 48 to 55 s each on 16 vCPUs (AMD EPYC).", "RPBE single point on a slab in our DFT code, with a search for lower electronic states, 2 runs (87 to 93 atoms): 24 to 62 s each on 16 vCPUs (AMD EPYC).", "searches for saddles and their ends with a learned potential, and not DFT (93 atoms): 28 s on one shared H100.", "rev-vdW-DF2 force constants of an adsorbate by finite differences in our DFT code (93 atoms): 809 s on 16 vCPUs (AMD EPYC)."]}